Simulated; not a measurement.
{"formula": "Ba5SiO4Br6", "space_group": "C2/c", "property": "band gap under pressure", "method": {"name": "r²SCAN+rVV10, from cells of slightly less and more volume with the shape and atoms relaxed, at 0 K", "program": "dft", "known_error": "In our tests of r²SCAN on nine mostly stiff crystals without moments, the gap's dE/d ln V was on average 1.0 eV from the measured one and its dE/dP 7 meV per GPa, though a soft crystal's error per GPa can be many times that."}, "notes": ["The remaining notes are on the crystal's structure and ground state.", "The gap in r²SCAN+rVV10 is typically 20 to 30% too narrow, by our tests."], "caution": "Some of these results are doubtful; see the notes after them.", "values": {"gap_slope_with_pressure_meV_per_GPa": null, "gap_slope_with_log_volume_eV": null, "least_direct_gap_slope_with_log_volume_eV": null, "hydrostatic_bulk_modulus_GPa": 35.7}, "structure": {"cell": {"a": 9.69, "b": 15.154, "c": 12.073, "beta": 105.18}, "sites": [["Ba", "4e", 0, 0.7095, 0.25], ["Ba", "8f", 0.0501, 0.122, 0.4839], ["Ba", "8f", 0.1598, 0.4242, 0.1349], ["Si", "4e", 0, 0.9251, 0.25], ["O", "8f", 0.0773, 0.0195, 0.8658], ["O", "8f", 0.1185, 0.1402, 0.7158], ["Br", "4c", 0.25, 0.25, 0], ["Br", "4e", 0, 0.2564, 0.25], ["Br", "8f", 0.134, 0.3496, 0.5507], ["Br", "8f", 0.1879, 0.4678, 0.8675]], "relaxed_in": "r²SCAN+rVV10", "starting_structure": "a calculated one from the Materials Project"}, "ground_state": {"method": "r²SCAN+rVV10", "program": "dft", "energy_above_hull_meV_per_atom": 0, "band_gap_eV": 5.08, "magnetic_order": "none"}, "notes_on_the_results": {"notes": ["With 2% less and more volume (steps of 0.02 in ln V), and the shape and atoms relaxed, the pressure changes by +0.75 and −0.67 GPa, which is a bulk modulus of 35.7 GPa. Each 1% of volume changes a by 0.49%, b by 0.36% and c by 0.14%, and the angles too.", "The r²SCAN+rVV10 gap changes by +30 meV when squeezed and by −50 meV when stretched. Those make no single slope. The squeezed side alone gives a dE/d ln V of −1.51 eV and the stretched side −2.50, and neither counts as a result.", "The least direct gap changes by +30 meV when squeezed and by −50 meV when stretched. Those make no single slope. The squeezed side alone gives a dE/d ln V of −1.51 eV and the stretched side −2.50, and neither counts as a result."]}, "run_times": {"this_property": ["r²SCAN+rVV10 relaxation in a fixed cell, 7 runs (32 atoms, 45 k-points): from 24 s (3 steps) to 42 s (5 steps) on 16 vCPUs (AMD EPYC), summing to 3.6 min.", "r²SCAN+rVV10 single point with band energies, 3 runs (32 atoms, 12 k-points, bands at 35 k-points): 20 to 24 s each on 16 vCPUs (AMD EPYC), summing to 65 s.", "Together these used 75 vCPU-minutes."]}}